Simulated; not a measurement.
{"material": "amorphous Ge₅₀Si₅₀ oxide", "family": "silicate glasses and oxynitrides", "design": {"base": "Si", "second": "Ge", "second_percent": 50, "third": null, "third_percent": 0, "fourth": null, "fourth_percent": 0, "nitrogen": 0}, "nominal_atomic_percent": {"Ge": 16.67, "O": 66.67, "Si": 16.67}, "method": "One cell of this glass, which learned potentials quenched from the melt and DFT then relaxed. One cell's values scatter about the glass's. Springs kept the hot anions from pairing. So fast a quench leaves more disorder than a real glass has, and the composition may really crystallise or unmix. VASP then calculated the cells in r²SCAN+rVV10 at one k-point, without spin. A cell counts as relaxed if no force is over 0.15 eV/Å. A learned potential proposes how the ions follow a strain or a field, and directions in which it slides are pinned. That can leave one cell's modulus a fifth too high. The moduli are Voigt's averages, an upper bound. Neighbours are counted within 1.32 times the cation's usual distance to its three nearest anions, and their means are over the cations. The mean bond length averages each kind of bond's median. The formation energy is from the elements' crystals and molecules, whose runs had their own cutoff and k-meshes, with no correction. The electrons' responses are plain r²SCAN's. The spectrum is of independent electrons on a finer mesh, with the empty bands raised by HSE06's shift. Tauc's line is fitted where α is 30,000 to 200,000 per cm, and no gap is given where it ends well below the cells' lowest transitions. The index is at 633 nm, from ε∞ in a finite field, with that spectrum's dispersion.", "check_against_measurements": {"summary": "Against measurements on dense films and bulk glasses of oxides and oxynitrides, this method's mean error, and its root-mean-square error in a change, were: density 1% low and 5% (45 cases); Young's modulus 18% low and 21% (29 cases); index 1% high and 3% (34 cases); dielectric constant κ 3% low and 37% (76 cases); Tauc gap 13% low and 23% (31 cases, and 1 with no value). Over amorphous materials of all sorts, they were 1% high and 2% for 50 bond lengths, and 1% high and 13% for 53 coordination numbers. No formation energy or thermal conductivity was compared.", "properties": {"density": {"bar": "met", "least_change_taken_as_resolved": "12%"}, "Young's modulus": {"bar": "missed, with an error in a change of 21% (23% among films), against a bar of 11% and 64% for predicting no change", "least_change_taken_as_resolved": "26%"}, "refractive index": {"bar": "missed, with an error in a change of 4.1% among films, against a bar of 3.5% and 19% for predicting no change", "least_change_taken_as_resolved": "7%"}, "dielectric constant κ": {"bar": "missed, with an error in a change of 37% (45% among films), against a bar of 15% and 90% for predicting no change", "least_change_taken_as_resolved": "45%"}, "Tauc gap": {"bar": "missed, with an error in a change of 23%, against a bar of 9% and 39% for predicting no change", "least_change_taken_as_resolved": "26%"}, "mean bond length": {"bar": "missed, with an error in a change of 2.7% among films, against a bar of 2% and 22% for predicting no change", "least_change_taken_as_resolved": "4%"}, "mean coordination number": {"bar": "missed, with an error in a change of 13% (15% among films), against a bar of 10% and 69% for predicting no change", "least_change_taken_as_resolved": "17%"}}}, "atoms_in_the_cell": {"Ge": 17, "O": 68, "Si": 17}, "density_g_per_cm3": 2.978, "youngs_modulus_gpa": 60.732, "mean_coordination": 4.0, "mean_bond_length_angstrom": 1.683, "formation_energy_ev_per_atom": -2.365, "static_dielectric_constant": 4.62, "refractive_index": 1.545, "tauc_gap_ev": 5.291, "bulk_modulus_gpa": 33.124, "shear_modulus_gpa": 25.423, "electronic_dielectric_constant": 2.354, "hse06_gap_between_levels_at_gamma_ev": 5.835, "failures": [], "structure_from_the_learned_potential": {"cubic_cell_side_angstrom": 11.63, "positions_angstrom": {"Ge": [[3.876, 2.452, 9.078], [9.739, 5.701, 10.978], [3.271, 5.639, 5.323], [5.923, 3.178, 2.923], [8.78, 4.385, 2.956], [5.197, 9.158, 9.039], [3.063, 6.824, 8.329], [10.018, 0.052, 1.1], [8.608, 2.682, 0.385], [9.43, 9.474, 3.083], [10.714, 6.757, 1.981], [6.426, 11.291, 6.694], [5.578, 3.494, 11.526], [7.632, 8.302, 11.055], [5.347, 5.015, 8.974], [1.269, 8.656, 9.928], [3.033, 11.232, 9.706]], "O": [[0.774, 2.336, 3.987], [2.696, 5.863, 6.94], [11.174, 8.637, 10.106], [9.216, 5.871, 2.185], [4.066, 8.242, 8.058], [7.071, 4.411, 3.32], [6.565, 7.702, 5.812], [10.453, 10.85, 8.886], [5.905, 10.644, 1.841], [8.853, 10.731, 2.009], [10.35, 8.464, 1.988], [0.759, 0.97, 8.209], [0.129, 10.659, 6.494], [1.762, 10.164, 9.142], [1.5, 7.297, 8.887], [11.107, 6.24, 0.334], [4.493, 0.304, 3.702], [2.496, 4.224, 4.691], [0.878, 8.779, 4.707], [9.957, 4.592, 6.938], [4.986, 2.839, 4.349], [8.717, 9.569, 10.502], [6.953, 2.429, 11.558], [4.333, 0.949, 1.156], [2.209, 8.395, 11.364], [6.105, 6.025, 7.788], [5.017, 5.6, 5.349], [3.827, 0.752, 8.644], [10.321, 10.225, 4.369], [5.056, 3.436, 8.216], [1.038, 11.343, 4.039], [9.949, 5.498, 9.267], [8.284, 8.514, 3.953], [4.202, 2.757, 10.767], [1.873, 1.225, 1.939], [7.598, 0.65, 7.52], [5.244, 0.814, 6.162], [6.491, 1.55, 2.517], [2.728, 6.943, 4.326], [2.386, 0.571, 11.009], [9.382, 4.018, 11.258], [7.641, 5.305, 5.835], [9.313, 1.164, 11.598], [3.854, 5.781, 9.476], [2.739, 10.497, 1.311], [6.029, 10.16, 7.922], [8.298, 2.733, 6.029], [9.67, 4.329, 4.426], [10.9, 10.722, 11.566], [11.417, 3.375, 8.824], [2.307, 3.083, 8.768], [6.157, 4.82, 10.509], [8.394, 6.763, 11.151], [2.922, 1.696, 5.394], [7.018, 8.48, 1.051], [8.883, 2.873, 8.552], [6.297, 8.156, 9.934], [0.277, 6.55, 3.248], [1.911, 8.304, 2.299], [4.375, 8.47, 1.271], [5.776, 8.639, 3.47], [0.953, 3.007, 6.504], [8.998, 2.909, 2.076], [10.099, 1.033, 7.016], [6.895, 10.314, 5.31], [10.98, 0.822, 2.312], [4.337, 10.155, 10.208], [5.094, 3.886, 1.534]], "Si": [[1.788, 2.841, 5.143], [11.183, 0.009, 7.664], [8.86, 4.252, 5.819], [5.337, 0.422, 2.312], [4.429, 1.401, 4.904], [2.821, 8.908, 1.133], [10.274, 9.983, 10.251], [2.821, 0.424, 0.932], [6.859, 8.809, 4.673], [5.755, 9.038, 1.895], [8.698, 1.801, 7.303], [0.956, 2.584, 8.062], [10.022, 4.085, 8.474], [6.312, 6.138, 6.174], [1.432, 7.643, 3.678], [0.752, 0.999, 3.079], [0.21, 10.25, 4.919]]}}, "structure_relaxed_by_dft": {"cubic_cell_side_angstrom": 11.601, "positions_angstrom": {"Ge": [[3.878, 2.439, 9.039], [9.736, 5.701, 10.947], [3.28, 5.619, 5.306], [5.91, 3.171, 2.93], [8.768, 4.376, 2.937], [5.17, 9.126, 9.03], [3.05, 6.78, 8.324], [9.994, 0.048, 1.082], [8.592, 2.676, 0.355], [9.399, 9.461, 3.073], [10.703, 6.751, 1.979], [6.405, 11.263, 6.69], [5.559, 3.482, 11.504], [7.608, 8.281, 11.046], [5.356, 4.998, 8.962], [1.242, 8.611, 9.9], [2.996, 11.202, 9.671]], "O": [[0.75, 2.343, 3.973], [2.706, 5.816, 6.928], [11.115, 8.583, 10.084], [9.195, 5.87, 2.17], [4.04, 8.21, 8.045], [7.059, 4.413, 3.303], [6.557, 7.691, 5.817], [10.428, 10.811, 8.863], [5.894, 10.611, 1.842], [8.813, 10.715, 1.994], [10.339, 8.461, 1.981], [0.771, 0.968, 8.204], [0.134, 10.646, 6.478], [1.722, 10.128, 9.113], [1.474, 7.244, 8.865], [11.11, 6.233, 0.334], [4.468, 0.313, 3.686], [2.487, 4.215, 4.669], [0.878, 8.767, 4.699], [9.953, 4.574, 6.917], [4.977, 2.835, 4.363], [8.679, 9.563, 10.496], [6.932, 2.407, 11.521], [4.334, 0.942, 1.133], [2.203, 8.352, 11.323], [6.108, 6.009, 7.773], [5.025, 5.584, 5.324], [3.812, 0.737, 8.601], [10.292, 10.216, 4.357], [5.075, 3.417, 8.186], [1.04, 11.321, 4.017], [9.937, 5.511, 9.233], [8.263, 8.49, 3.945], [4.183, 2.752, 10.732], [1.881, 1.241, 1.934], [7.564, 0.663, 7.522], [5.213, 0.806, 6.161], [6.489, 1.544, 2.522], [2.734, 6.938, 4.329], [2.363, 0.595, 10.966], [9.379, 4.009, 11.202], [7.647, 5.302, 5.806], [9.299, 1.156, 11.54], [3.854, 5.748, 9.474], [2.713, 10.475, 1.277], [6.018, 10.119, 7.912], [8.279, 2.728, 6.008], [9.671, 4.306, 4.402], [10.892, 10.682, 11.534], [11.386, 3.362, 8.828], [2.317, 3.09, 8.722], [6.166, 4.814, 10.503], [8.381, 6.749, 11.134], [2.895, 1.695, 5.386], [7.008, 8.443, 1.077], [8.844, 2.889, 8.539], [6.27, 8.122, 9.928], [0.279, 6.531, 3.259], [1.894, 8.286, 2.29], [4.359, 8.45, 1.266], [5.747, 8.617, 3.482], [0.923, 3.008, 6.49], [8.977, 2.899, 2.052], [10.076, 1.047, 7.019], [6.884, 10.299, 5.299], [10.952, 0.824, 2.291], [4.303, 10.13, 10.192], [5.065, 3.867, 1.541]], "Si": [[1.763, 2.843, 5.131], [11.161, 0.014, 7.655], [8.857, 4.241, 5.794], [5.329, 0.422, 2.303], [4.404, 1.397, 4.901], [2.806, 8.884, 1.121], [10.24, 9.947, 10.227], [2.813, 0.436, 0.914], [6.841, 8.79, 4.673], [5.736, 9.006, 1.904], [8.668, 1.809, 7.296], [0.952, 2.585, 8.048], [10.001, 4.086, 8.46], [6.315, 6.124, 6.159], [1.436, 7.63, 3.677], [0.748, 1.008, 3.062], [0.211, 10.236, 4.906]]}}, "run_times": ["melt and quench on the learned potential PET-MAD-S 1.6 (with VASP's single points, to correct its pressure), 6 runs (102 atoms): 4,140 to 12,343 s each on 4 vCPUs (AMD EPYC, Intel Xeon).", "r²SCAN+rVV10 relaxation in VASP, 6 runs (102 atoms): 660 to 1,253 s each on 16 vCPUs (AMD EPYC, Intel Xeon).", "r²SCAN response to a field in VASP, 4 runs (102 atoms): 1,371 to 3,513 s each on 16 vCPUs (AMD EPYC, Intel Xeon).", "r²SCAN+rVV10 force constants in VASP, 4 runs (102 atoms): 1,159 to 1,929 s each on 16 vCPUs (AMD EPYC).", "r²SCAN+rVV10 elastic constants in VASP, 6 runs (102 atoms): 1,982 to 3,328 s each on 16 vCPUs (AMD EPYC, Intel Xeon).", "HSE06 levels in VASP, 4 runs (102 atoms): 207 to 339 s each on 16 vCPUs (AMD EPYC).", "r²SCAN optical spectrum in VASP, 4 runs (102 atoms): 770 to 1,156 s each on 16 vCPUs (AMD EPYC, Intel Xeon).", "r²SCAN response to a field in VASP (again, by damped steps, as the Born charges had missed their sum rule), 2 runs (102 atoms): 1,600 to 3,759 s each on 16 vCPUs (AMD EPYC, Intel Xeon)."]}